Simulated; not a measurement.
{"formula": "CsKMoF6", "space_group": "P-31c", "property": "relaxed structure and formation energy", "method": {"name": "r²SCAN+U (U = 2.7 eV on Mo)", "program": "dft", "known_error": "On oxides and halides with a U in our tests, it missed measured formation enthalpies by 0.03 eV per atom and volumes by 1% on average. Its competing phases and elements may have used any of our builds. Put on one zero, their energies agreed within 0.13 meV per atom in nine of ten, but about one magnetic run in fifty ended in another state."}, "notes": ["A learned potential took the relaxation's first steps, and DFT finished it. No distortion of lower symmetry was looked for, except any that an order of spins or orbitals brings, so the crystal may be unstable against one.", "The hull is built from a list of measured and predicted phases of these elements, in the same method. Most of those were relaxed by a learned potential and then loosely by DFT, which in a few left the potential's cell as it was.", "The energies of the metals with a U, and of O₂, F₂ and Cl₂, each have a shift that is fitted to measured formation enthalpies.", "In our tests on fluorides of Cr and Co, the method favoured the metal's higher valence by about 0.2 eV per metal atom, which bears on the energy above the hull.", "The formation energy is relative to bcc Cs, bcc K, Mo's fitted energy and F₂'s fitted energy.", "Our list of phases has no other structure of this formula, so none was compared.", "The gap in r²SCAN+U may be too narrow, but a U on Mo or W can also open a gap in a crystal that is really a metal.", "r²SCAN+U can choose the wrong magnetic order, or give one to a crystal that really has none."], "caution": "Some of these results are doubtful; see the notes after them.", "structure": {"cell": {"a": 6.356, "c": 11.665}, "sites": [["Cs", "2b", 0, 0, 0], ["K", "2c", "1/3", "2/3", 0.25], ["Mo", "2d", "2/3", "1/3", 0.25], ["F", "12i", 0.0777, 0.4163, 0.6525]], "relaxed_in": "r²SCAN+U (U = 2.7 eV on Mo)", "before_relaxation": {"source": "a calculated one from the Alexandria database", "space_group": "P-31c", "cell": {"a": 6.544, "c": 11.033}, "sites": [["Cs", "2b", 0, 0, 0], ["K", "2c", "1/3", "2/3", 0.25], ["Mo", "2d", "2/3", "1/3", 0.25], ["F", "12i", 0.0778, 0.4181, 0.6464]]}}, "values": {"formation_energy_eV_per_atom": -2.959, "energy_above_hull_meV_per_atom": 40, "band_gap_eV": 1.95, "gap_is_direct": true, "least_direct_gap_eV": 1.95, "density_g_per_cm3": 3.11, "volume_Å3_per_atom": 22.67, "magnetic_order": "ferromagnetic", "kind_of_order_is_decided_in_this_method": false, "net_moment_μB_per_formula_unit": 2.0, "dimensions_of_bonding": 3, "is_polar": false, "nearest_neighbours_Å": {"Mo–F": 1.97, "K–F": 2.65, "Cs–F": 3.02}, "neighbours": {"Cs": "6 F at 3.02 Å [CsF₆ octahedron]", "K": "6 F at 2.65 Å", "Mo": "6 F at 1.97 Å [MoF₆ octahedron]", "F": "1 Mo at 1.97 Å, 1 K at 2.65 Å and 1 Cs at 3.02 Å"}, "shortest_distances_of_other_pairs_Å": {"K–Mo": 3.67}, "lowest_mixture_of_other_formulas": [{"formula": "Cs2MoF6", "space_group": "P-3m1", "share_of_atoms": 0.5, "formation_energy_eV_per_atom": -3.012, "structure_is_from": "our own calculations"}, {"formula": "K2MoF6", "space_group": "P-3m1", "share_of_atoms": 0.5, "formation_energy_eV_per_atom": -2.986, "structure_is_from": "our own calculations"}], "energy_above_that_mixture_meV_per_atom": 40}, "notes_on_the_results": {"notes": ["The lowest orders that were compared lie within 1 meV per magnetic atom of each other, so in this method the crystal would order only below about 10 K, if at all, unless other pairs of spins couple more strongly.", "The magnetic order is undecided, since the lowest states are too close to rank with confidence.", "Occupations of the d shells' natural orbitals, out of 1 for each spin, with U = 2.7 eV on Mo: Mo, majority 0.97 × 2, 0.29 × 2, 0.22 and minority 0.27 × 2, 0.18, 0.15 × 2.", "The electrons with a U may settle in several states, and this is the lowest that a search found in this cell.", "The band gap is direct, at Γ. Both edges of the gap belong to the majority spin."]}, "run_times": {"relaxation_and_ground_state": ["The learned potential PET-MAD, first guess at the structure, which DFT may not use (18 atoms): 15 s on 4 vCPUs (AMD EPYC).", "r²SCAN+U single point, 6 runs (18 atoms, spin-polarised): from 17 s to 27 s (both of those: 32 k-points) on 4 vCPUs (Intel Xeon), summing to 2.0 min.", "r²SCAN+U single point, 6 runs (spin-polarised): from 5 s to 27 s (both of those: 36 atoms, 16 k-points, light settings) on 16 vCPUs, summing to 1.9 min.", "r²SCAN+U search for the lowest filling of the orbitals, 2 runs (18 atoms, 12 k-points, spin-polarised, light settings): 27 s to 2.2 min each on 4 vCPUs (Intel Xeon).", "r²SCAN+U relaxation (18 atoms, 32 k-points, spin-polarised, 6 steps): 13 s on 16 vCPUs (Intel Xeon).", "r²SCAN+U single point (18 atoms, 32 k-points, light settings): 23 s on 4 vCPUs (Intel Xeon).", "r²SCAN+U single point with band energies, 2 runs (18 atoms, 144 k-points, spin-polarised): 20 s (bands at 3 k-points) and 23 s (bands at 38 k-points) on 16 vCPUs (Intel Xeon).", "Together these used 67 vCPU-minutes."]}}